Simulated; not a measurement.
{"reaction": "[Fe(CN)(H₂O)₅]²⁺ + CN⁻ ⇌ [Fe(CN)₂(H₂O)₄]⁺ + H₂O", "what": "Binding of CN⁻, to give Fe(III) with 2 × cyanide, at a net charge of +1", "ligand": {"name": "cyanide", "as_a_neutral_molecule": "HCN", "SMILES_without_its_movable_protons,_and_with_its_donors_numbered": "[C-:1]#[N:2]"}, "about": "An equilibrium in water at 25 °C and infinite dilution, of the sort that decides what wet etches, cleans and polishes dissolve and keep in solution. A complex here has one central atom, and is given in its lowest form found, with whatever number of bound waters that has. Ions and ligands are crossed to fill series, so many of these species would really precipitate, polymerise or react further, or form too slowly to be seen, and none of that is considered.", "series": ["Binding of CN⁻, to give M(III) with 2 × cyanide, at a net charge of +1", "Binding of L, with a charge of −1, to give Fe(III) with 2 × L, at a net charge of +1", "Binding of CN⁻, to give Fe(III) with n × cyanide, at a net charge of +3 − n"], "method": {"solvent": "There are two models of the water, both inside a continuum. The fuller one gives each solute 12 explicit outer waters, beyond any that are bound to its centre. The other has no outer waters. The continuum has no hydrogen bonds, and hydrates small or highly charged ions too weakly, so without outer waters a reaction that neutralises charge is often too favourable by many powers of ten.", "structures": "The learned potential OrbMol-v2, with a cheap continuum and corrections from DFT, searched the number of bound waters, the donors, the protons' places, the shape and the conformation. The lowest forms were then relaxed in B3LYP-D4 by PySCF, in C-PCM water with SMD's radii, with def2-SVP on H to F, def2-TZVP on heavier atoms (less the main groups' f functions), and diffuse functions on N, chalcogens and halogens. They were ranked by their free energy in ωB97M-V, the main method, less 8 kJ/mol for each bound water, which is our estimate of its gain from outer waters. The lowest was given outer waters, as were any close second and any likely form with one or two more bound waters, which may last only among outer ones. The lowest of those was then taken, by that method and the potential's vibrations, or by DFT's own where those were in doubt. It's used in every method. The model with no outer waters uses the form from which that cluster was begun, which needn't be its own lowest. Except under its clusters, a species is described below as it is with no outer waters.", "outer_waters": "The learned potential searched about 250 arrangements of the outer waters on that form, and B3LYP-D4 relaxed the whole of the likeliest cluster in which the solute keeps its protons and ligands. Its vibrations are from one-sided differences of DFT's forces, less the potential's estimate of their anharmonic error. A solute X has the chemical potential of X(H₂O)₁₂, less that of (H₂O)₁₂ at a twelfth of the liquid's concentration. One minimum so stands for the liquid's many arrangements. Bound waters may come off as it relaxes, which leaves more than 12 outer ones, and those further ones are subtracted at water's own chemical potential. The solute's conformation isn't searched again among the waters, so it may keep an inner hydrogen bond that they would really open. A free ligand, or an ion with only water's ligands, usually has the mean of two or three independent searches. Any CCSD(T) value with outer waters is ωB97M-V's, plus what CCSD(T) changes in the reaction without them, in which each proton is for this counted as H₃O⁺ less H₂O. There is none if a species has another form among the waters.", "free_energies": "All methods share the terms for nuclear motion: a rigid rotor with B3LYP-D4's unscaled harmonic vibrations, from differences of its forces, with Grimme's free-rotor entropy for modes under about 100 cm⁻¹. Small imaginary wavenumbers, which waters' nearly free turns often give, count as real. The terms include the spin's multiplicity and the symmetry number, which for a complex and its clusters is that of its donors on the nearest ideal polyhedron, halved if it's chiral and its ligand isn't. A linear complex has the whole molecule's, if that is larger. Other forms, conformers and orbital degeneracy aren't counted. Solutes are at 1 mol/L, and water is the pure liquid.", "stand_ins": "So it searched again, with a closed-shell element standing in for the centre, for the forms of [Fe(CN)(H₂O)₅]²⁺, and for the forms of [Fe(CN)₂(H₂O)₄]⁺. DFT relaxed both results with the real element, and the second was taken if it was clearly lower or a new form.", "energies": "Final energies are single points by PySCF, in the def2-TZVPD basis with density fitting, in SMD's continuum of water at 25 °C, with SMD18's radii for Br and I and at least 2 Å for each metal. Elements past Kr have def2's scalar-relativistic core potentials, and there is no other relativity, no spin–orbit coupling and no counterpoise correction. The second continuum is C-PCM, with 1.2 times the van der Waals radii (1.32 Å for H, and at least 2.4 Å for metals) and no surface tensions. The values in a vacuum are on the same structures. There most ions with two or more negative charges don't bind their last electrons, which only the basis holds in. Open shells are unrestricted. Several fillings of the centre's open shell were tried where its levels lie close. ", "water": "With outer waters, a water molecule's chemical potential is the step from (H₂O)₁₂ to (H₂O)₁₃, by the means of about 16 searches of each. Without them, it's that of one molecule in the continuum, at 55.34 mol/L.", "properties": "Charges, spins and Wiberg's bond orders are of ωB97M-V's orbitals in SMD, in intrinsic atomic orbitals that are built on the free atoms' Hartree–Fock orbitals. The frontier levels are that calculation's too, where the lowest empty one is often a diffuse state, and the dipole is about the centre of mass.", "tests": "Of 464 species that were searched again with twice the starts, 13 came out over 14 kJ/mol lower with outer waters, which is 2.5 powers of ten in a constant, and 13 as much higher. The largest fall was 25 kJ/mol. Of 925 searches of outer waters on ions that had several, 1 ended over 25 kJ/mol above their middle one, or the lower of two. Such a stray is left out, but wouldn't be noticed in a complex with a ligand, which nearly always has only one. In 189 reactions with no outer waters, ωB97M-V/def2-QZVPPD was 2.9 kJ/mol from the main method on average (4.2% of their free energies' mean size). In 189 reactions with no outer waters, ωB97M-V by Psi4 was 0.9 kJ/mol from the main method on average (1.3% of their free energies' mean size).", "runs": "The runs below include those on rival forms, whose warnings needn't apply to the forms that are used."}, "doubts": ["Some of these results are doubtful; see the notes after them."], "results": [{"model": "with 12 outer waters", "equation": "[Fe(CN)(H₂O)₅]²⁺ + CN⁻ ⇌ [Fe(CN)₂(H₂O)₄]⁺ + H₂O", "known_error": "Against 553 binding constants that were measured, or follow from measured constants, ωB97M-V's values with 12 outer waters were 2.5 powers of ten off on average (50% of their mean size), with a mean error of +1.8. The other methods' average misses were: PBE0-D3(BJ) 3.3, r²SCAN-D4 2.9, CCSD(T) 2.5 (on 131). Between like-charged cases that differ only in the ion or the ligand, the 2741 changes were off by 67% of their measured mean size, and 92% of the 1754 of a power of ten or more had the right sign. Within one oxidation state, the 2708 changes were off by 67% of their measured mean size, and 92% of the 1736 of a power of ten or more had the right sign. The check of ωB97M-V, whose marks were 2 powers of ten, 50% and 85%, was missed. For the 270 with a ligand that we class, like this one, as binding by one donor, the mean error was +0.3, with a standard deviation of 1.9. For the 137 with this case's charges, the mean error was +1.3, with a standard deviation of 2.0. For the 19 with this ion, the mean error was +2.4, with a standard deviation of 4.2. For the 3 with this ligand, the mean error was +0.3.", "scatter": "Independent searches of one solute's outer waters scatter by about 6 kJ/mol, which here is a standard deviation of about 1.5 in the value.", "log₁₀ K of binding": {"ωB97M-V": 4.9, "PBE0-D3(BJ)": 1.5, "r²SCAN-D4": 9.3}, "agreement": "The 3 methods agree in sign, and span 7.8, or 159% of ωB97M-V's value. They share the structures and the model of the water, whose errors aren't in that spread."}, {"model": "with no outer waters", "equation": "[Fe(CN)(H₂O)₅]²⁺ + CN⁻ ⇌ [Fe(CN)₂(H₂O)₄]⁺ + H₂O", "known_error": "Against 553 binding constants that were measured, or follow from measured constants, ωB97M-V's values with no outer waters were 9.3 powers of ten off on average (185% of their mean size), with a mean error of +9.3. The other methods' average misses were: PBE0-D3(BJ) 10.0, r²SCAN-D4 10.1, LC-ωPBE-D3(BJ) 10.4, CCSD(T) 9.1 (on 188). Between like-charged cases that differ only in the ion or the ligand, the 2741 changes were off by 121% of their measured mean size, and 93% of the 1754 of a power of ten or more had the right sign. Within one oxidation state, the 2708 changes were off by 120% of their measured mean size, and 93% of the 1736 of a power of ten or more had the right sign. The check of ωB97M-V, whose marks were 2 powers of ten, 50% and 85%, was missed. For the 270 with a ligand that we class, like this one, as binding by one donor, the mean error was +6.9, with a standard deviation of 5.1. For the 137 with this case's charges, the mean error was +7.7, with a standard deviation of 4.2. For the 19 with this ion, the mean error was +18.2, with a standard deviation of 9.7. For the 3 with this ligand, the mean error was +0.2.", "log₁₀ K of binding": {"ωB97M-V": 10.1, "PBE0-D3(BJ)": 7.9, "r²SCAN-D4": 14.9, "LC-ωPBE-D3(BJ)": 16.2}, "agreement": "The 4 methods agree in sign, and span 8.3, or 82% of ωB97M-V's value. They share the structures and the model of the water, whose errors aren't in that spread.", "in_another_continuum": {"ωB97M-V in C-PCM": 11.4}}], "free_energy's_parts_kJ_per_mol": {"ωB97M-V energy in a vacuum": -914.2, "ωB97M-V SMD solvation": 824.4, "B3LYP-D4 nuclear motion, with spin and symmetry": 32.1, "total with no outer waters": -57.7, "ωB97M-V change to the model with outer waters": 29.9, "total with 12 outer waters": -27.9}, "species": [{"species": "[Fe(CN)(H₂O)₅]²⁺", "spin": "sextet", "spins_tried": ["sextet"], "ωB97M-V_⟨S²⟩": 8.754, "coordination_number": 6, "shape": "octahedral", "opposite_each_other": ["C of CN and H₂O", "H₂O and H₂O", "H₂O and H₂O"], "bonds_to_the_centre": [{"donor": "C of CN", "B3LYP-D4_lengths_Å": [2.087], "ωB97M-V_bond_orders": [0.43]}, {"donor": "H₂O", "B3LYP-D4_lengths_Å": [2.049, 2.055, 2.059, 2.067, 2.086], "ωB97M-V_bond_orders": [0.25, 0.24, 0.24, 0.24, 0.2]}], "ωB97M-V_charges_e": {"Fe": 1.95, "CN": -0.7, "H₂O, on average": 0.15}, "ωB97M-V_spin_on_the_centre": 4.39, "most_positive_proton": {"on": "O", "ωB97M-V_charge_e": 0.457, "B3LYP-D4_bond_length_Å": 0.974}, "ωB97M-V_levels_eV": {"highest filled": -11.624, "lowest empty": -2.527}, "ωB97M-V_dipole_D": 15.46, "ωB97M-V_SMD_solvation_energy_kJ_per_mol": -1030.6, "B3LYP-D4_zero_point_energy_kJ_per_mol": 344.5, "symmetry_number": 4, "searched": {"relaxations by the learned potential": 528, "constitutions ranked by DFT": 54, "forms that DFT began to relax": 17}, "other_forms": [{"form": "[Fe(HCN)(OH)(H₂O)₄]²⁺", "spin": "sextet", "shape": "octahedral", "donors": {"N of HCN": 1, "H₂O": 4, "OH": 1}, "the_ligands'_movable_protons_are_on": {"C": 1}, "free_energy_above_it_with_no_outer_waters_kJ_per_mol": {"ωB97M-V": -12.8, "PBE0-D3(BJ)": -14.4, "r²SCAN-D4": -24.2, "LC-ωPBE-D3(BJ)": -19.0}}, {"form": "[Fe(HCN)(OH)(H₂O)₅]²⁺", "spin": "sextet", "shape": "pentagonal bipyramidal", "donors": {"N of HCN": 1, "H₂O": 5, "OH": 1}, "the_ligands'_movable_protons_are_on": {"C": 1}, "free_energy_above_it_with_no_outer_waters_kJ_per_mol": {"ωB97M-V": 19.8, "PBE0-D3(BJ)": 22.1, "r²SCAN-D4": 4.5, "LC-ωPBE-D3(BJ)": 21.4}}], "forms_compared_with_outer_waters": {"about": "Each is from its own search, and as DFT left it. Their free energies are by ωB97M-V and the learned potential's vibrations, and are unsure by about 10 kJ/mol. ", "forms": [{"form": "[Fe(CN)(H₂O)₅]²⁺", "spin": "sextet", "shape": "octahedral", "donors": {"C of CN": 1, "H₂O": 5}, "free_energy_kJ_per_mol": 0}, {"form": "[Fe(HCN)(OH)(H₂O)₄]²⁺", "spin": "sextet", "shape": "octahedral", "donors": {"N of HCN": 1, "H₂O": 4, "OH": 1}, "the_ligands'_movable_protons_are_on": {"C": 1}, "free_energy_kJ_per_mol": 19}]}, "its_clusters_with_outer_waters": [{"hydrogen_bonds_given_to_the_outer_waters": 10, "hydrogen_bonds_taken_from_them": 1, "ωB97M-V_charge_on_them_e": 0.84, "B3LYP-D4_bonds_to_the_centre_Å": {"C of CN": [2.146], "H₂O": [2.043, 2.044, 2.049, 2.058, 2.06]}, "ωB97M-V_chemical_potential_less_that_with_no_outer_waters_kJ_per_mol": -86.9}]}, {"species": "CN⁻", "spin": "singlet", "ωB97M-V_most_negative_donor's_charge_e": -0.61, "ωB97M-V_levels_eV": {"highest filled": -9.935, "lowest empty": 2.224}, "ωB97M-V_dipole_D": 0.54, "ωB97M-V_SMD_solvation_energy_kJ_per_mol": -266.2, "B3LYP-D4_zero_point_energy_kJ_per_mol": 12.9, "symmetry_number": 1, "searched": {"relaxations by the learned potential": 88, "constitutions ranked by DFT": 1, "forms that DFT began to relax": 4}, "its_clusters_with_outer_waters": [{"hydrogen_bonds_given_to_the_outer_waters": 0, "hydrogen_bonds_taken_from_them": 3, "ωB97M-V_charge_on_them_e": -0.23, "ωB97M-V_chemical_potential_less_that_with_no_outer_waters_kJ_per_mol": -8.0}, {"hydrogen_bonds_given_to_the_outer_waters": 0, "hydrogen_bonds_taken_from_them": 3, "ωB97M-V_charge_on_them_e": -0.22, "ωB97M-V_chemical_potential_less_that_with_no_outer_waters_kJ_per_mol": -2.8}, {"hydrogen_bonds_given_to_the_outer_waters": 0, "hydrogen_bonds_taken_from_them": 5, "ωB97M-V_charge_on_them_e": -0.25, "ωB97M-V_chemical_potential_less_that_with_no_outer_waters_kJ_per_mol": -12.7}]}, {"species": "[Fe(CN)₂(H₂O)₄]⁺", "spin": "doublet", "spins_tried": ["sextet", "doublet"], "ωB97M-V_⟨S²⟩": 0.78, "coordination_number": 6, "shape": "octahedral", "opposite_each_other": ["C of CN and H₂O", "C of CN and H₂O", "H₂O and H₂O"], "bonds_to_the_centre": [{"donor": "C of CN", "B3LYP-D4_lengths_Å": [1.917, 1.919], "ωB97M-V_bond_orders": [0.64, 0.64]}, {"donor": "H₂O", "B3LYP-D4_lengths_Å": [1.939, 1.939, 2.014, 2.014], "ωB97M-V_bond_orders": [0.36, 0.36, 0.22, 0.23]}], "ωB97M-V_charges_e": {"Fe": 1.31, "CN, on average": -0.56, "H₂O, on average": 0.21}, "ωB97M-V_spin_on_the_centre": 1.07, "most_positive_proton": {"on": "O", "ωB97M-V_charge_e": 0.457, "B3LYP-D4_bond_length_Å": 0.973}, "ωB97M-V_levels_eV": {"highest filled": -11.189, "lowest empty": -1.128}, "ωB97M-V_dipole_D": 17.43, "ωB97M-V_SMD_solvation_energy_kJ_per_mol": -441.6, "B3LYP-D4_zero_point_energy_kJ_per_mol": 313.6, "symmetry_number": 2, "searched": {"relaxations by the learned potential": 1408, "constitutions ranked by DFT": 175, "forms that DFT began to relax": 39}, "other_forms": [{"form": "[Fe(CN)(HCN)(OH)(H₂O)₃]⁺", "spin": "sextet", "shape": "octahedral", "donors": {"N of HCN": 1, "C of CN": 1, "H₂O": 3, "OH": 1}, "the_ligands'_movable_protons_are_on": {"C": 1}, "free_energy_above_it_with_no_outer_waters_kJ_per_mol": {"ωB97M-V": -14.5, "PBE0-D3(BJ)": -38.3, "r²SCAN-D4": -5.0, "LC-ωPBE-D3(BJ)": 4.8}}, {"form": "[Fe(CN)₂(H₂O)₄]⁺", "spin": "sextet", "shape": "octahedral", "donors": {"C of CN": 2, "H₂O": 4}, "free_energy_above_it_with_no_outer_waters_kJ_per_mol": {"ωB97M-V": -9.0, "PBE0-D3(BJ)": -32.0, "r²SCAN-D4": 12.2, "LC-ωPBE-D3(BJ)": 15.5}}, {"form": "[Fe(CN)₂(H₂O)₄]⁺", "spin": "doublet", "shape": "octahedral", "donors": {"C of CN": 2, "H₂O": 4}, "free_energy_above_it_with_no_outer_waters_kJ_per_mol": {"ωB97M-V": 3.1, "PBE0-D3(BJ)": 3.1, "r²SCAN-D4": 3.1, "LC-ωPBE-D3(BJ)": 3.1}}], "B3LYP-D4_harmonic_wavenumbers_cm⁻¹": "91 102 106 125 135 152 180 182 194 205 220 229 242 363 366 391 402 408 424 427 450 463 513 520 537 542 542 720 740 751 800 1589 1592 1594 1606 2260 2263 3698 3703 3721 3723 3779 3781 3797 3797", "B3LYP-D4_atoms_Å": "Fe 0.000 0.000 0.000; C -0.382 1.437 1.212; N -0.618 2.294 1.967; C 0.279 1.368 -1.314; N 0.454 2.181 -2.131; O -0.329 -1.462 1.346; O 1.876 0.019 0.488; O 0.427 -1.526 -1.243; O -1.873 -0.155 -0.479; H -0.527 -1.179 2.255; H 0.390 -2.114 1.419; H 2.389 -0.741 0.156; H 2.395 0.820 0.297; H 0.707 -1.283 -2.142; H -0.291 -2.175 -1.353; H -2.337 -0.881 -0.023; H -2.437 0.636 -0.403", "forms_compared_with_outer_waters": {"about": "Each is from its own search, and as DFT left it. Their free energies are by ωB97M-V and B3LYP-D4's vibrations, since the learned potential's were in doubt here.", "forms": [{"form": "[Fe(CN)₂(H₂O)₄]⁺", "spin": "doublet", "shape": "octahedral", "donors": {"C of CN": 2, "H₂O": 4}, "free_energy_kJ_per_mol": 0}, {"form": "[Fe(CN)₂(H₂O)₄]⁺", "spin": "sextet", "shape": "octahedral", "donors": {"C of CN": 2, "H₂O": 4}, "free_energy_kJ_per_mol": 5}, {"form": "[Fe(CN)(HCN)(OH)(H₂O)₃]⁺", "spin": "sextet", "shape": "octahedral", "donors": {"N of HCN": 1, "C of CN": 1, "H₂O": 3, "OH": 1}, "the_ligands'_movable_protons_are_on": {"C": 1}, "free_energy_kJ_per_mol": 24}]}, "its_clusters_with_outer_waters": [{"hydrogen_bonds_given_to_the_outer_waters": 8, "hydrogen_bonds_taken_from_them": 2, "ωB97M-V_charge_on_them_e": 0.61, "B3LYP-D4_bonds_to_the_centre_Å": {"C of CN": [1.927, 1.929], "H₂O": [1.928, 1.931, 1.976, 1.979]}, "ωB97M-V_chemical_potential_less_that_with_no_outer_waters_kJ_per_mol": -73.8}], "the_first_cluster's_B3LYP-D4_atoms_Å": "Fe 0.000 0.000 0.000; C -0.401 1.079 1.545; N -0.639 1.694 2.508; C 0.082 1.639 -1.015; N 0.194 2.604 -1.662; O -0.070 -1.716 0.983; O 1.885 0.139 0.396; O 0.414 -1.154 -1.550; O -1.880 -0.199 -0.381; H -0.198 -1.703 1.971; H 0.724 -2.288 0.815; H 2.497 -0.450 -0.131; H 2.277 1.059 0.395; H 0.996 -0.883 -2.302; H -0.224 -1.873 -1.812; H -2.277 -1.086 -0.136; H -2.485 0.517 -0.039; O 3.489 -1.432 -1.033; H 3.218 -1.152 -1.942; H 4.439 -1.253 -0.960; O -2.472 -3.439 2.667; H -2.269 -4.385 2.721; H -1.693 -2.984 3.066; O 2.158 -3.202 0.626; H 2.703 -2.699 -0.022; H 2.067 -4.097 0.264; O -2.933 -2.575 0.142; H -3.892 -2.635 0.014; H -2.755 -2.915 1.061; O 2.917 2.584 0.331; H 2.249 3.134 -0.112; H 3.024 2.983 1.209; O -0.741 0.322 5.017; H -0.021 0.605 5.602; H -0.705 0.939 4.253; O -0.310 -2.009 3.614; H -0.403 -1.200 4.174; H 0.619 -2.331 3.703; O 2.258 -2.991 3.423; H 2.964 -2.385 3.694; H 2.330 -3.048 2.444; O -1.340 -3.091 -2.063; H -0.933 -3.971 -2.031; H -1.922 -3.045 -1.269; O 2.325 -0.475 -3.310; H 2.396 0.509 -3.439; H 2.378 -0.871 -4.193; O -3.429 1.769 0.512; H -3.037 2.065 1.350; H -4.330 1.493 0.743; O 2.394 2.229 -3.541; H 1.665 2.495 -2.940; H 3.191 2.620 -3.151"}], "notes_on_the_results": {"doubts": ["[Fe(CN)(H₂O)₅]²⁺: In a cluster with outer waters: It has an imaginary wavenumber of 112i cm⁻¹, which was counted as real, so it may not be a minimum."]}, "run_times": ["a search by a learned potential (OrbMol-v2, with a cheap continuum), with single points by B3LYP-D4 in C-PCM water in PySCF, 6 runs (2 to 21 atoms): 18 to 423 s each on 8 vCPUs (AMD EPYC).", "relaxation of the likeliest forms by B3LYP-D4 in C-PCM water, in PySCF, 9 runs (17 to 21 atoms): 114 to 1,678 s each on 8 vCPUs (AMD EPYC, Intel Xeon).", "a search by a learned potential (OrbMol-v2, with a cheap continuum), with single points and forces by B3LYP-D4 in C-PCM water in PySCF, 6 runs (17 to 21 atoms): 419 to 822 s each on 8 vCPUs (AMD EPYC).", "a search by a learned potential (OrbMol-v2, with a cheap continuum and a closed-shell stand-in for the centre), with single points and forces by B3LYP-D4 in C-PCM water in PySCF, 2 runs (17 to 18 atoms): 301 to 671 s each on 8 vCPUs (AMD EPYC, Intel Xeon).", "relaxation of the likeliest forms by B3LYP-D4 in C-PCM water, in PySCF, 2 runs (2 to 3 atoms): 17 to 29 s each on 4 vCPUs (AMD EPYC).", "vibrations by B3LYP-D4 in C-PCM water, in PySCF, 2 runs (2 to 3 atoms): 5 to 7 s each on 4 vCPUs (AMD EPYC).", "def2-TZVPD single points in PySCF, in four functionals in SMD water, and in ωB97M-V also in C-PCM and a vacuum, 24 runs (2 to 21 atoms): 11 to 1,003 s each on 4 vCPUs (AMD EPYC, Intel Xeon).", "vibrations by B3LYP-D4 in C-PCM water, in PySCF, 7 runs (17 to 21 atoms): 302 to 594 s each on 16 vCPUs (AMD EPYC, Intel Xeon).", "a search of outer waters by a learned potential (OrbMol-v2, with a cheap continuum), 8 runs (38 to 54 atoms): 283 to 1,246 s each on 32 vCPUs (AMD EPYC, Intel Xeon).", "relaxation with outer waters by B3LYP-D4 in C-PCM water, in PySCF, 7 runs (38 to 54 atoms): 224 to 1,821 s each on 16 vCPUs (AMD EPYC, Intel Xeon).", "def2-TZVPD single points in PySCF, in three functionals in SMD water, 4 runs (53 to 54 atoms): 1,383 to 1,983 s each on 16 vCPUs (AMD EPYC, Intel Xeon).", "vibrations with outer waters by B3LYP-D4 in C-PCM water, in PySCF, 15 runs (38 to 54 atoms): 590 to 2,442 s each on 32 vCPUs (AMD EPYC).", "def2-TZVPD single points in PySCF, in three functionals in SMD water, 3 runs (38 atoms): 683 to 754 s each on 8 vCPUs (AMD EPYC).", "relaxation with outer waters by B3LYP-D4 in C-PCM water, in PySCF (53 atoms): 1,534 s on 32 vCPUs (AMD EPYC).", "def2-TZVPD single points in PySCF, in three functionals in SMD water (53 atoms): 1,093 s on 32 vCPUs (AMD EPYC)."]}